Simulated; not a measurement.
{"formula": "Sr2Ir2Al", "space_group": "Immm", "property": "electric field gradients and quadrupole couplings", "method": {"name": "r²SCAN", "program": "dft", "known_error": "These runs use's own PAW data, which differ from the ground state's."}, "notes": ["The gradients are for atoms at rest. Vzz is the tensor's principal value of largest size. A coupling is the size of eQVzz/h, for the isotope's tabulated quadrupole moment Q (Stone, IAEA, INDC(NDS)-0833, 2021).", "Spin–orbit coupling is left out, which can move the gradients at and beside Ir. In our tests it moved some heavy elements' by next to nothing, and Bi's in Bi₂Se₃ by over half."], "caution": "Some of these results are doubtful; see the notes after them.", "structure": {"cell": {"a": 4.058, "b": 5.759, "c": 9.727}, "sites": [["Sr", "4i", 0, 0, 0.2985], ["Ir", "4g", 0, 0.2703, 0], ["Al", "2b", 0, 0.5, 0.5]], "relaxed_in": "r²SCAN", "starting_structure": "a calculated one from the Alexandria database"}, "values": {"sites": {"Sr": {"Vzz_1e21_V_per_m2": -10.3, "asymmetry": 0.49, "isotope": "87Sr", "quadrupole_coupling_size_MHz": 76.1, "highest_NQR_line_MHz": 12.4}, "Ir": {"Vzz_1e21_V_per_m2": -31.0, "asymmetry": 0.27, "Vzz_axis": "along b (towards a neighbouring Ir)", "isotope": "191Ir", "quadrupole_coupling_size_MHz": 611, "highest_NQR_line_MHz": 309}, "Al": {"Vzz_1e21_V_per_m2": 4.68, "asymmetry": 0.42, "isotope": "27Al", "quadrupole_coupling_size_MHz": 16.6, "highest_NQR_line_MHz": 4.82}}}, "ground_state": {"method": "r²SCAN", "program": "dft", "energy_above_hull_meV_per_atom": 57, "magnetic_order": "none"}, "notes_on_the_results": {"notes": ["By Löwdin's projections in the DFT code, Ir's d orbitals hold 8.20 electrons, and dxy + dx²−y² − (dxz + dyz)/2 − dz² is +0.20, with z along the axis of Vzz. These counts move charge from anions to cations, so they compare only between sites with like neighbours, and to about 0.03 electron. A positive imbalance makes Vzz more positive, but uneven p orbitals, which aren't counted, often outweigh it.", "The gradient at Ir is less sure than the known error says.", "At Sr and Al, a coarser mesh of k-points may change the gradient by up to a quarter, or by 0.04 × 10²¹ V/m² where it is small.", "The remaining notes are on the crystal's structure and ground state.", "Spin–orbit coupling takes the ground state's density of states at the Fermi level from 0.37 to 0.47 per eV per atom."]}, "run_times": {"this_property": ["r²SCAN single point with electric field gradients (5 atoms, 3,645 k-points): 56 s on 4 vCPUs (Intel Xeon).", "r²SCAN single point with electric field gradients on a coarser k-mesh as a check (5 atoms, 1,944 k-points): 28 s on 4 vCPUs (Intel Xeon).", "r²SCAN single point (5 atoms, 800 k-points): 26 s on 4 vCPUs (Intel Xeon).", "Together these used 7.3 vCPU-minutes."]}}